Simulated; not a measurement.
{"molecule": "HfCp(NMe2)3", "what": "How (cyclopentadienyl)tris(dimethylamido)hafnium ionises, takes up an electron and breaks into ions, in the gas", "formula": "C11H23HfN3", "ligands": {"Cp": "cyclopentadienyl", "NMe2": "dimethylamido"}, "about": "Each species is calculated as one molecule in vacuum, in its lowest form found. Molecules are chosen to fill series, and some have never been made.", "series": ["The ions of MCp(NMe2)3, in the gas", "The ions of Hf(NMe2)3X, in the gas", "The ions of HfCpX3, in the gas", "The ions of HfCp(NMe2)ₙ, in the gas", "Ions by the loss of Cp from MCp(NMe2)3, in the gas", "Ions by the loss of X from Hf(NMe2)3X, in the gas", "Ions by the loss of Cp from HfCpX3, in the gas", "Ions by the loss of Cp from HfCp(NMe2)ₙ, in the gas", "Ions by the loss of NMe2 from MCp(NMe2)3, in the gas", "Ions by the loss of NMe2 from Hf(NMe2)3X, in the gas", "Ions by the loss of X from HfCpX3, in the gas", "Ions by the loss of NMe2 from HfCp(NMe2)ₙ, in the gas"], "method": {"program": "PySCF 2.15.1, with density fitting. Our own code converges most of its orbitals, by direct minimisation, moves the atoms, and does some of its sums in a faster order.", "structures": "Relaxed in ωB97X-D3(BJ) and def2-TZVP (def2-SVP on C and H past 12 atoms), with core potentials beyond Kr, and with diffuse s and p functions for an anion. Differences of its forces gave the harmonic vibrations. Hirshfeld's charges and spins rest on spherical, spin-restricted Hartree–Fock atoms in their ground configurations, with fractional fillings.", "search": "A neutral's shapes, conformers and spins were searched with the learned potential OrbMol-v2, and then with DFT. Each ion was relaxed in its likely spins, first in def2-SVP, from the neutral's structure, from forms that the potential proposed and, with up to 8 atoms, from stretched and bent ones. NMe2⁺ also started with a hydrogen moved on to the radical's N, O or S. An ion is given in the lowest form that any start reached, even if its bonds changed. Other isomers weren't searched for, and may lie lower.", "energies": "Differences of single points on those structures, with all electrons and scalar relativity (X2C), in x2c-TZVPPall with diffuse s, p and d functions (on H, x2c-TZVPall with a diffuse s). Each electronic state is the lowest found in ωB97X-D3(BJ), and the other methods start from it. Open shells are unrestricted, and so is a singlet where that was found to lower it. The main method is ωB97M-V, whose VV10 term is added after convergence, and B2GP-PLYP is a double hybrid. Each species has the spin that is lowest in ωB97M-V, unless all three other functionals put another lower. PBE0, and r²SCAN more so, tend to spread a hole or an extra electron too widely, which makes such ions too stable. An anion counts only if it holds its electron, in ωB97M-V and at its own structure, since the energy of one that doesn't depends on the basis.", "shared_terms": "Every method's value includes the same spin–orbit shift, from two-component X2C with Boettger's screening, in a split-valence basis, with 30% exact and 70% non-collinear Slater exchange, whose spin part is scaled where a transition metal's spin would otherwise change. In tests that scaling itself lowered a state by up to 0.14 eV (2% of an ionisation energy), and which states had it isn't recorded. The shift can also miss much of a degenerate level's lowering, which matters most in small radicals of heavy metals. Adiabatic values and thresholds are for 0 K, with the same unscaled zero-point energies. Vertical ones have none. An affinity is positive where the anion lies below the neutral.", "neutrals_whose_search_was_refined_in_PBE0-D3(BJ)_in_dft": ["HfCp(NMe2)3", "Hf(NMe2)3", "Cp", "HfCp(NMe2)2", "NMe2"]}, "checks_against_measurements": ["On 24 measured vertical ionisation energies of transition metals' compounds (d⁰ and d¹⁰ halides and oxides, metallocenes and two carbonyls), ωB97M-V is off by a mean of 0.22 eV (2.3%), which passes the limit of 5% that was set beforehand, as do its trends. It had no case like this one, so this counts as unchecked.", "On 23 measured adiabatic ionisation energies of transition metals' compounds (small oxides, carbonyls, Cp compounds and three monofluorides), ωB97M-V is off by a mean of 0.22 eV (2.9%), which passes the limit of 5% that was set beforehand, as do its trends. It had no case like this one, so this counts as unchecked.", "On 16 measured thresholds of dissociative ionisation (of halomethanes, three hydrides and three carbonyls), ωB97M-V is off by a mean of 0.25 eV (2.1%), which passes the limit of 3% that was set beforehand, as do its trends. It had no case like this one, so this counts as unchecked.", "Vertical affinities and the other thresholds have no check of their own."], "check_of_the_search": "120 of these molecules, of up to 25 atoms, were drawn at random and calculated again from other starts, with twice the search. Of 63 main-group ones, 59 kept their ionisation energies and adiabatic affinity within 0.05 eV (about 0.5% of an ionisation energy), and in 1 a value changed by over 0.2 eV or only one search found the ion. Of 57 with a transition metal, 54 kept their ionisation energies and adiabatic affinity within 0.05 eV (about 0.5% of an ionisation energy), and in none a value changed by over 0.2 eV or only one search found the ion.", "check_in_a_second_code": "Psi4 1.11 repeated ωB97M-V's single points for 56 small molecules drawn at random, from its own first guess and with no search for the electronic state. Of 99 adiabatic ionisation energies and affinities, 88 agree within 0.02 eV (about 0.2% of an ionisation energy, or 1% of an affinity), and 9 differ by over 0.1 eV. In 8 of those Psi4's total energies are the higher, as they would be if it stopped in a higher state. The median difference is 0.3 meV. ", "ionisation": {"vertical_ionisation_energy": {"eV": {"ωB97M-V": 7.19, "PBE0-D3(BJ)": 6.8, "r²SCAN-D4": 6.56, "B2GP-PLYP-D3(BJ)": 7.14}, "agreement": "They agree on its sign, and span 0.63 eV (9% of ωB97M-V's).", "of_which_eV": {"spin–orbit": 0.0}}, "adiabatic_ionisation_energy": {"eV": {"ωB97M-V": 6.76, "PBE0-D3(BJ)": 6.56, "r²SCAN-D4": 6.43, "B2GP-PLYP-D3(BJ)": 6.72}, "agreement": "They agree on its sign, and span 0.33 eV (5% of ωB97M-V's).", "of_which_eV": {"zero-point": 0.01, "spin–orbit": 0.01}}, "the_ion's_relaxation_from_the_neutral's_structure_in_ωB97M-V_eV": -0.45, "the_orbital_that_is_emptied_in_ωB97M-V": {"percent_on": {"N 2p": 71, "H 1s": 16, "C 2p": 8}, "rms_radius_Å": 2.1, "without_that_electron_it_is_a": "doublet"}}, "attachment": {"notes": ["At the neutral's structure, HfCp(NMe2)3⁻ isn't bound in these calculations, so no vertical affinity is given.", "The lowest form found of HfCp(NMe2)3⁻ doesn't hold its electron in ωB97M-V."]}, "breaking": {"a_threshold_is": "The least energy that an electron has to bring, for two parts at rest in their lowest forms. An ion can appear later than that, since no barrier or rate of breaking is calculated, and attachment happens only at the molecule's resonances, which aren't calculated either. A negative threshold means that the step gives out energy. To break a bond into neutrals or an ion pair, an electron usually has to excite the molecule first, which can take several eV more than the energy given. Only the breaks that are listed were calculated, and another, such as one within a ligand or the loss of H2 or HX, may need less.", "breaks": [{"parts": [{"species": "Hf(NMe2)3", "name": "tris(dimethylamido)hafnium", "spins": {"Hf(NMe2)3": "doublet", "Hf(NMe2)3⁺": "singlet", "Hf(NMe2)3⁻": "singlet"}, "in_ωB97M-V_eV": {"adiabatic ionisation energy": 5.23, "adiabatic electron affinity": 0.11}}, {"species": "Cp", "name": "cyclopentadienyl radical", "spins": {"Cp": "doublet", "Cp⁺": "triplet", "Cp⁻": "singlet"}, "in_ωB97M-V_eV": {"adiabatic ionisation energy": 8.32, "adiabatic electron affinity": 1.78}}], "thresholds": [{"bond dissociation energy at 0 K": "HfCp(NMe2)3 → Hf(NMe2)3 + Cp", "eV": {"ωB97M-V": 4.46, "PBE0-D3(BJ)": 4.22, "r²SCAN-D4": 4.12, "B2GP-PLYP-D3(BJ)": 4.52}, "agreement": "They agree on its sign, and span 0.40 eV (9% of ωB97M-V's).", "of_which_eV": {"zero-point": -0.19, "spin–orbit": 0.03}}, {"dissociative ionisation": "e⁻ + HfCp(NMe2)3 → Hf(NMe2)3⁺ + Cp + 2 e⁻", "eV": {"ωB97M-V": 9.69, "PBE0-D3(BJ)": 9.46, "r²SCAN-D4": 9.37, "B2GP-PLYP-D3(BJ)": 9.69}, "agreement": "They agree on its sign, and span 0.32 eV (3% of ωB97M-V's).", "of_which_eV": {"zero-point": -0.12, "spin–orbit": 0.0}, "dissociation_energy_of_HfCp(NMe2)3⁺_into_these_in_ωB97M-V_eV": 2.93}, {"dissociative ionisation": "e⁻ + HfCp(NMe2)3 → Hf(NMe2)3 + Cp⁺ + 2 e⁻", "eV": {"ωB97M-V": 12.78, "PBE0-D3(BJ)": 12.47, "r²SCAN-D4": 12.32, "B2GP-PLYP-D3(BJ)": 12.7}, "agreement": "They agree on its sign, and span 0.46 eV (4% of ωB97M-V's).", "of_which_eV": {"zero-point": -0.11, "spin–orbit": 0.03}, "dissociation_energy_of_HfCp(NMe2)3⁺_into_these_in_ωB97M-V_eV": 6.02}, {"dissociative attachment": "e⁻ + HfCp(NMe2)3 → Hf(NMe2)3⁻ + Cp", "eV": {"ωB97M-V": 4.35, "PBE0-D3(BJ)": 4.12, "r²SCAN-D4": 4.04, "B2GP-PLYP-D3(BJ)": 4.31}, "agreement": "They agree on its sign, and span 0.31 eV (7% of ωB97M-V's).", "of_which_eV": {"zero-point": -0.28, "spin–orbit": 0.05}}, {"dissociative attachment": "e⁻ + HfCp(NMe2)3 → Hf(NMe2)3 + Cp⁻", "eV": {"ωB97M-V": 2.68, "PBE0-D3(BJ)": 2.49, "r²SCAN-D4": 2.43, "B2GP-PLYP-D3(BJ)": 2.68}, "agreement": "They agree on its sign, and span 0.25 eV (9% of ωB97M-V's).", "of_which_eV": {"zero-point": -0.19, "spin–orbit": 0.03}}, {"ion pair": "e⁻ + HfCp(NMe2)3 → Hf(NMe2)3⁺ + Cp⁻ + e⁻", "eV": {"ωB97M-V": 7.91, "PBE0-D3(BJ)": 7.73, "r²SCAN-D4": 7.68, "B2GP-PLYP-D3(BJ)": 7.85}, "agreement": "They agree on its sign, and span 0.23 eV (3% of ωB97M-V's).", "of_which_eV": {"zero-point": -0.12, "spin–orbit": 0.0}}]}, {"parts": [{"species": "HfCp(NMe2)2", "name": "(cyclopentadienyl)bis(dimethylamido)hafnium", "spins": {"HfCp(NMe2)2": "doublet", "HfCp(NMe2)2⁺": "singlet", "HfCp(NMe2)2⁻": "singlet"}, "in_ωB97M-V_eV": {"adiabatic ionisation energy": 5.22, "adiabatic electron affinity": -0.02}}, {"species": "NMe2", "name": "dimethylaminyl radical", "spins": {"NMe2": "doublet", "NMe2⁺": "singlet", "NMe2⁻": "singlet"}, "in_ωB97M-V_eV": {"adiabatic ionisation energy, to NMe2⁺ (rearranged)": 5.76, "adiabatic electron affinity": 0.47}, "notes": ["NMe2⁺ has 1 stretched or broken C–H bond (1.97 Å) and 1 new N–H contact at a bonding distance (1.02 Å).", "In the search's def2-SVP, the lowest form with the neutral's bonds is a triplet 3.2 eV higher, which may not be a minimum."]}], "thresholds": [{"bond dissociation energy at 0 K": "HfCp(NMe2)3 → HfCp(NMe2)2 + NMe2", "eV": {"ωB97M-V": 3.92, "PBE0-D3(BJ)": 3.73, "r²SCAN-D4": 3.65, "B2GP-PLYP-D3(BJ)": 4.0}, "agreement": "They agree on its sign, and span 0.35 eV (9% of ωB97M-V's).", "of_which_eV": {"zero-point": -0.13, "spin–orbit": 0.04}}, {"dissociative ionisation": "e⁻ + HfCp(NMe2)3 → HfCp(NMe2)2⁺ + NMe2 + 2 e⁻", "eV": {"ωB97M-V": 9.14, "PBE0-D3(BJ)": 8.95, "r²SCAN-D4": 8.92, "B2GP-PLYP-D3(BJ)": 9.15}, "agreement": "They agree on its sign, and span 0.23 eV (3% of ωB97M-V's).", "of_which_eV": {"zero-point": -0.07, "spin–orbit": 0.02}, "dissociation_energy_of_HfCp(NMe2)3⁺_into_these_in_ωB97M-V_eV": 2.38}, {"dissociative ionisation": "e⁻ + HfCp(NMe2)3 → HfCp(NMe2)2 + NMe2⁺ (rearranged) + 2 e⁻", "eV": {"ωB97M-V": 9.68, "PBE0-D3(BJ)": 9.62, "r²SCAN-D4": 9.64, "B2GP-PLYP-D3(BJ)": 9.73}, "agreement": "They agree on its sign, and span 0.11 eV (1% of ωB97M-V's).", "of_which_eV": {"zero-point": 0.02, "spin–orbit": 0.04}, "dissociation_energy_of_HfCp(NMe2)3⁺_into_these_in_ωB97M-V_eV": 2.92}, {"dissociative attachment": "e⁻ + HfCp(NMe2)3 → HfCp(NMe2)2⁻ + NMe2", "eV": {"ωB97M-V": 3.94, "PBE0-D3(BJ)": 3.72, "r²SCAN-D4": 3.62, "B2GP-PLYP-D3(BJ)": 3.88}, "agreement": "They agree on its sign, and span 0.32 eV (8% of ωB97M-V's).", "of_which_eV": {"zero-point": -0.24, "spin–orbit": 0.03}}, {"dissociative attachment": "e⁻ + HfCp(NMe2)3 → HfCp(NMe2)2 + NMe2⁻", "eV": {"ωB97M-V": 3.46, "PBE0-D3(BJ)": 3.33, "r²SCAN-D4": 3.25, "B2GP-PLYP-D3(BJ)": 3.53}, "agreement": "They agree on its sign, and span 0.28 eV (8% of ωB97M-V's).", "of_which_eV": {"zero-point": -0.21, "spin–orbit": 0.04}}, {"ion pair": "e⁻ + HfCp(NMe2)3 → HfCp(NMe2)2⁺ + NMe2⁻ + e⁻", "eV": {"ωB97M-V": 8.67, "PBE0-D3(BJ)": 8.55, "r²SCAN-D4": 8.52, "B2GP-PLYP-D3(BJ)": 8.69}, "agreement": "They agree on its sign, and span 0.17 eV (2% of ωB97M-V's).", "of_which_eV": {"zero-point": -0.14, "spin–orbit": 0.02}}]}], "notes": ["In ωB97M-V the lowest dissociative ionisation here is e⁻ + HfCp(NMe2)3 → HfCp(NMe2)2⁺ + NMe2 + 2 e⁻, at 9.14 eV. It's the lowest in the other methods too.", "In ωB97M-V the lowest dissociative attachment here is e⁻ + HfCp(NMe2)3 → Hf(NMe2)3 + Cp⁻, at 2.68 eV. It's the lowest in the other methods too."]}, "structures": [{"species": "HfCp(NMe2)3", "spin": "singlet", "in_ωB97X-D3(BJ)": {"parts": [{"part": "Hf", "count": 1, "Hirshfeld_charge_e": 0.63}, {"part": "Cp", "count": 1, "distances_Å": {"Hf–C": [2.514, 2.537, 2.54, 2.551, 2.556]}, "Hirshfeld_charge_e": -0.06}, {"part": "NMe2", "count": 2, "distances_Å": {"Hf–N": 2.05}, "Hirshfeld_charge_e": -0.18}, {"part": "NMe2", "count": 1, "distances_Å": {"Hf–N": 2.061}, "Hirshfeld_charge_e": -0.21}], "angles_degrees": {"Cp–Hf–N": [111, 116, 117], "N–Hf–N": [103, 104]}, "zero_point_energy_eV": 9.005, "atoms_Å": "Hf 0.000 0.000 0.000; C 1.577 2.004 -0.175; C 2.239 0.917 -0.810; C 1.502 0.571 -1.968; C 0.372 1.426 -2.037; C 0.428 2.320 -0.934; H 1.891 2.496 0.746; H 3.152 0.430 -0.468; H 1.741 -0.233 -2.664; H -0.400 1.413 -2.806; H -0.304 3.095 -0.705; C -0.014 -1.165 2.666; N 0.876 -0.391 1.811; C 2.105 -0.069 2.499; H 0.454 -2.115 2.990; H -0.301 -0.604 3.578; H -0.947 -1.422 2.136; H 2.782 0.508 1.855; H 1.918 0.530 3.414; H 2.645 -0.983 2.817; C -0.887 -1.953 -2.149; N -0.272 -1.848 -0.843; C 0.237 -3.119 -0.374; H -1.272 -0.974 -2.485; H -0.176 -2.312 -2.922; H -1.748 -2.650 -2.145; H 0.994 -3.542 -1.066; H 0.715 -3.003 0.611; H -0.570 -3.872 -0.274; C -2.109 1.740 1.323; N -1.918 0.574 0.487; C -3.169 -0.025 0.083; H -2.695 1.502 2.233; H -1.139 2.141 1.665; H -2.640 2.561 0.796; H -2.989 -0.927 -0.522; H -3.793 0.669 -0.519; H -3.780 -0.330 0.958"}}, {"species": "HfCp(NMe2)3⁺", "spin": "doublet", "⟨S²⟩_in_ωB97M-V": 0.76, "starts_relaxed": {"by the learned potential": 36, "by DFT": 3}, "in_ωB97X-D3(BJ)": {"parts": [{"part": "Hf", "count": 1, "Hirshfeld_charge_e": 0.63, "Hirshfeld_spin": -0.01}, {"part": "Cp", "count": 1, "distances_Å": {"Hf–C": [2.463, 2.474, 2.485, 2.518, 2.527]}, "Hirshfeld_charge_e": 0.11, "Hirshfeld_spin": 0.05}, {"part": "NMe2", "count": 1, "distances_Å": {"Hf–N": 2.004}, "Hirshfeld_charge_e": -0.04, "Hirshfeld_spin": 0.01}, {"part": "NMe2", "count": 1, "distances_Å": {"Hf–N": 2.252}, "Hirshfeld_charge_e": 0.37, "Hirshfeld_spin": 0.91}, {"part": "NMe2", "count": 1, "distances_Å": {"Hf–N": 2.03}, "Hirshfeld_charge_e": -0.07, "Hirshfeld_spin": 0.04}], "angles_degrees": {"Cp–Hf–N": [107, 112, 121], "N–Hf–N": [102, 103, 110]}, "zero_point_energy_eV": 9.017, "atoms_Å": "Hf 0.000 0.000 0.000; C 1.706 -0.468 -1.791; C 0.809 0.518 -2.292; C 0.964 1.689 -1.512; C 1.954 1.425 -0.522; C 2.423 0.099 -0.710; H 1.853 -1.468 -2.203; H 0.138 0.399 -3.144; H 0.425 2.628 -1.644; H 2.306 2.132 0.230; H 3.188 -0.402 -0.117; C -0.387 -0.940 2.580; N 0.697 -0.279 1.857; C 1.868 -0.064 2.686; H -0.093 -1.946 2.930; H -0.726 -0.355 3.453; H -1.279 -1.073 1.930; H 2.652 0.455 2.119; H 1.621 0.552 3.568; H 2.282 -1.021 3.052; C 0.060 -3.248 -0.038; N -0.577 -2.089 -0.612; C -1.572 -2.368 -1.614; H 0.891 -2.950 0.614; H -0.682 -3.814 0.557; H 0.422 -3.924 -0.831; H -2.349 -3.035 -1.198; H -2.045 -1.443 -1.969; H -1.109 -2.900 -2.466; C -2.444 1.501 1.244; N -1.791 0.952 0.061; C -2.507 1.326 -1.153; H -3.457 1.080 1.376; H -1.862 1.290 2.152; H -2.545 2.598 1.164; H -1.998 0.944 -2.053; H -2.584 2.423 -1.257; H -3.534 0.917 -1.153"}}], "run_times": ["ωB97X-D3(BJ) relaxations of a neutral species, with its vibrations, and its single points in four functionals and with spin–orbit coupling, and its ions at that structure, its Hartree–Fock orbitals and its dipole in small fields, in PySCF (38 atoms): 2,736 s on 32 vCPUs (AMD EPYC).", "search over the ions' shapes, conformers and spins, with the learned potential OrbMol-v2, 5 runs (9 to 38 atoms): 28 to 629 s each on 4 vCPUs (AMD EPYC).", "ωB97X-D3(BJ) relaxations of a cation, with its vibrations, and its single points in four functionals and with spin–orbit coupling, in PySCF (38 atoms): 5,126 s on 32 vCPUs (AMD EPYC).", "ωB97X-D3(BJ) relaxations of an anion, in PySCF (38 atoms): 4,872 s on 32 vCPUs (AMD EPYC).", "ωB97X-D3(BJ) relaxations of a neutral species, with its vibrations, and its single points in four functionals and with spin–orbit coupling, and its ions at that structure, its Hartree–Fock orbitals and its dipole in small fields, in PySCF, 2 runs (28 to 29 atoms): 2,848 to 3,734 s each on 16 vCPUs (AMD EPYC, Intel Xeon).", "ωB97X-D3(BJ) relaxations of a cation, with its vibrations, and its single points in four functionals and with spin–orbit coupling, in PySCF, 2 runs (28 to 29 atoms): 1,725 to 3,062 s each on 16 vCPUs (AMD EPYC, Intel Xeon).", "ωB97X-D3(BJ) relaxations of an anion, with its vibrations, and its single points in four functionals and with spin–orbit coupling, in PySCF, 2 runs (28 to 29 atoms): 2,866 to 3,768 s each on 16 vCPUs (AMD EPYC).", "ωB97X-D3(BJ) relaxations of a neutral species, with its vibrations, and its single points in four functionals and with spin–orbit coupling, and its ions at that structure, its Hartree–Fock orbitals and its dipole in small fields, in PySCF, 2 runs (9 to 10 atoms): 333 to 519 s each on 4 vCPUs (AMD EPYC).", "ωB97X-D3(BJ) relaxations of a cation, with its vibrations, and its single points in four functionals and with spin–orbit coupling, in PySCF, 2 runs (9 to 10 atoms): 185 to 537 s each on 4 vCPUs (AMD EPYC, Intel Xeon).", "ωB97X-D3(BJ) relaxations of an anion, with its vibrations, and its single points in four functionals and with spin–orbit coupling, in PySCF, 2 runs (9 to 10 atoms): 236 to 441 s each on 4 vCPUs (AMD EPYC)."]}